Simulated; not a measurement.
{"formula": "Pb4Zr3TiO12", "space_group": "I4mm", "property": "lattice thermal conductivity", "of": {"temperature_K": 300}, "method": {"name": "harmonic phonons by finite displacements in r²SCAN", "program": "Our DFT code for the forces and phonopy 4.13 for the interpolation, with our own scripts for the force constants and sums", "known_error": "In our tests of r²SCAN, 11 of 136 crystals with a measured structure had an imaginary mode, and in 7 crystals whose lowest mode was at 20i to 73i cm⁻¹, VASP's lay within 9 cm⁻¹ of it."}, "notes": ["The vibrations are calculated without spin–orbit coupling, which can shift them with such heavy atoms.", "The remaining notes are on the crystal's structure and ground state.", "The gap in r²SCAN is typically 20 to 30% too narrow, by our tests.", "With spin–orbit coupling a gap in r²SCAN is usually too narrow, so it needn't be nearer the real one than the gap without."], "caution": "Some of these results are doubtful; see the notes after them.", "values": {"conductivity_W_per_m_K": null}, "structure": {"cell": {"a": 8.148, "c": 8.56}, "sites": [["Pb", "8c", 0.2385, 0.2385, 0], ["Zr", "2a", 0, 0, 0.2901], ["Zr", "4b", 0, 0.5, 0.2836], ["Ti", "2a", 0, 0, 0.774], ["O", "2a", 0, 0, 0.0598], ["O", "2a", 0, 0, 0.57], ["O", "4b", 0, 0.5, 0.0535], ["O", "8d", 0.2405, 0, 0.8204], ["O", "8d", 0.2511, 0, 0.3276]], "relaxed_in": "r²SCAN", "starting_structure": "an ordered model of a disordered alloy, made by putting other elements into a structure from the Materials Project or the Crystallography Open Database and relaxing it with the learned potential PET-OMat"}, "ground_state": {"method": "r²SCAN", "program": "our DFT code", "energy_above_hull_meV_per_atom": 40, "magnetic_order": "none"}, "notes_on_the_results": {"notes": ["No conductivity was calculated, since the Boltzmann equation needs every phonon to be real.", "There are imaginary modes at 3 of the 4 wavevectors that were calculated. The lowest calculated mode is 60i cm⁻¹ at Γ. It has 68% of its kinetic energy on O and 26% on Pb, and moves the atoms mostly perpendicular to c. O moves furthest. So the crystal would distort at 0 K, unless zero-point motion prevents it. Heat can make such a structure stable, which harmonic phonons can't show.", "The remaining notes are on the crystal's structure and ground state.", "Another structure of this formula, one from the Materials Project in space group Pm, lies 9 meV per atom below the crystal."]}, "run_times": {"this_property": ["Our DFT code, r²SCAN single point (20 atoms, 4×4×4 k-mesh): 22 s on 4 vCPUs (AMD EPYC).", "Our DFT code, r²SCAN single point, 90 runs: from 9 s (20 atoms, 4×4×4 k-mesh) to 31 s (40 atoms, 32 k-points) on 16 vCPUs (AMD EPYC), summing to 32 min.", "Our DFT code, r²SCAN DFPT permittivity and Born charges with their ground state (20 atoms, 4×4×4 k-mesh, 4×4×4 k-mesh for the density and further k-points of its own for the field's response): 22 s on 16 vCPUs (AMD EPYC).", "phonopy, phonon spectrum and thermal properties from given force constants (20 atoms): 3 s on 4 vCPUs (AMD EPYC).", "phonopy, phonon density of states from given force constants (20 atoms): 2 s on 4 vCPUs (AMD EPYC).", "Together these used 8.6 vCPU-hours."]}}